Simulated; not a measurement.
{"formula": "Ag2GaAlSe4", "space_group": "I-4", "property": "point defect", "of": {"defect": "Ag on Ga's site"}, "method": {"name": "HSE06 supercell at one k-point, with the atoms held where r²SCAN+rVV10 left them after a search in PBEsol, and corrected for its size", "program": "VASP 6.6.1, with our DFT code for the band gap and the permittivities, and pydefect 0.10.1 for the correction", "known_error": "This sort of defect wasn't checked systematically, but donors' levels deeper than 0.1 eV were 0.3 eV from measured ones on average, and anion vacancies' 0.5 eV."}, "notes": ["Charges from +4 to −4 were calculated, in a supercell of 48 atoms whose images lie 10.9 Å apart. There, at one mean-value k-point, away from Γ, VASP relaxed 31 defect structures with PBEsol, and then, with r²SCAN+rVV10, the best at each charge that the defect held. A relaxation stops, often at its first step in the second functional, once it is predicted to gain under 4 meV more in the first or 8 meV in the second, and that gain is counted. One that runs out of steps may have up to 50 meV left. The size correction (after Kumagai and Oba) uses a static permittivity of 9.2 to 9.4 by axis.", "VASP then ran HSE06 on four of the defect's structures and on the perfect cell, with the atoms held. Those are the states that were stable in r²SCAN or might become so, with any other spin that lay lowest in PBEsol but that neither of the two could hold, and the hybrid hasn't tested any other charge. The valence-band top is the perfect cell's highest level, moved by r²SCAN's step from its k-point to the true top, and the gap of 1.9 eV is HSE06's by our DFT code.", "Where Ag has a partly filled d or f shell, its levels are less sure, since its structures and spins come from semilocal functionals, and a hybrid too can misplace such a shell.", "Each charge's spin was chosen at a k-point that splits degenerate levels, and in PBEsol unless another came close there, so a higher one may be the true one. Only the nearest neighbours are listed, so longer bonds may be left out.", "The remaining notes are on the crystal's structure and ground state.", "r²SCAN+rVV10 puts Cu's and Ag's filled d levels too high, so such a compound's gap is typically 0.6 to 1.1 eV too narrow, and can close."], "caution": "Some of these results are doubtful; see the notes after them.", "structure": {"cell": {"a": 5.985, "c": 10.886}, "sites": [["Ag", "2a", 0, 0, 0], ["Ag", "2c", 0, 0.5, 0.25], ["Ga", "2b", 0, 0, 0.5], ["Al", "2d", 0, 0.5, 0.75], ["Se", "8g", 0.2163, 0.2509, 0.6259]], "relaxed_in": "r²SCAN+rVV10", "starting_structure": "a calculated one from the Open Quantum Materials Database"}, "values": {"host_band_gap_eV": 1.88, "stable_charges": [0, -1, -2], "further_charges_may_be_stable": true, "transition_levels": [{"charges": "0/-1", "above_valence_band_eV": 0.56, "below_conduction_band_eV": 1.32}, {"charges": "-1/-2", "above_valence_band_eV": 1.08, "below_conduction_band_eV": 0.8}]}, "ground_state": {"method": "r²SCAN+rVV10", "program": "our DFT code", "energy_above_hull_meV_per_atom": 1, "magnetic_order": "none"}, "notes_on_the_results": {"notes": ["A charge of +1 isn't counted, since its last carriers may belong to the host, and stay near the defect only in so small a cell. But it may be a real state of the defect.", "As the Fermi level rises through the gap, the defect's charge seems to go from +1 to 0, then −1, then −2. (+1/0) isn't settled, and came out 0.05 eV above the valence-band top and 1.83 eV below the conduction-band bottom. (0/−1) lies 0.56 eV above the valence-band top and 1.32 eV below the conduction-band bottom. (−1/−2) lies 1.08 eV above the valence-band top and 0.80 eV below the conduction-band bottom.", "Counting from the valence-band top, the study from r²SCAN+rVV10's energies, in the same gap, has (0/−1) at 0.72 eV; (−1/−2) at 1.21 eV.", "At a charge of −2, it has 4 Se at 2.56 to 2.65 Å, where Ga had 4 Se at 2.41 Å. At a charge of −1, with one unpaired electron and 54% of the atoms' spin on three Se and one Ag, it has 4 Se at 2.55 to 2.60 Å, where Ga had 4 Se at 2.41 Å. At a charge of 0, with two unpaired electrons and 55% of the atoms' spin on four Se and one Ag, it has 4 Se at 2.55 to 2.59 Å, where Ga had 4 Se at 2.41 Å. At a charge of +1, with three unpaired electrons and 48% of the atoms' spin on four Se and one Ag, it has 4 Se at 2.55 to 2.58 Å, where Ga had 4 Se at 2.41 Å."]}, "run_times": {"this_property": ["Our DFT code, r²SCAN single point, 2 runs (8 atoms): 8 s (4×4×4 k-mesh) and 15 s (200 k-points) on 4 vCPUs (AMD EPYC).", "Our DFT code, r²SCAN single point with band energies, 3 runs (8 atoms): from 9 s (4×4×4 k-mesh, bands at 3 k-points) to 21 s (4×4×4 k-mesh, bands at 62 k-points) on 4 vCPUs (AMD EPYC), summing to 40 s.", "Our DFT code, HSE06 single point with band energies (8 atoms, 75 k-points, bands at 2 k-points): 57 s on 16 vCPUs (AMD EPYC).", "Our DFT code, r²SCAN DFPT Γ-point phonons, permittivity and Born charges with their ground state (8 atoms, 128 k-points, further k-points of its own for the field's response): 78 s on 16 vCPUs (AMD EPYC).", "pydefect, finite-size charge corrections, 50 runs: 2 to 3 s each on 4 vCPUs, summing to 1.8 min.", "Its runs, timed or not, include those on the perfect crystal, and the semilocal search for the defect's structures."]}}